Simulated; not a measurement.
{"formula": "Pb4Zr3TiO12", "space_group": "Pm", "property": "spontaneous polarisation and its reversal", "method": {"name": "r²SCAN, by the Berry phase along a path from a relaxed non-polar structure, at 0 K", "program": "The DFT code, with our own scripts for that structure, the path, the branch and the barrier", "known_error": "In our tests on 22 ferroelectric phases, the polarisation at 0 K was typically 28% from the one measured at finite temperature and usually too high, by half or more in all five with barriers under 5 meV per atom. At worst it was 6.6 times the measured one in SrBi₂Ta₂O₉ and 3.5 times in Sn₂P₂S₆, or 1.9 and 2.3 times other published values, which we took up only after seeing those misses. No measurement tests the barrier or the field."}, "notes": ["The polarisation is the change from the reference, a non-polar structure halfway to the reversed crystal, on the one branch that the Berry phase follows over 7 points of a path from there to the crystal, which are interpolated and not relaxed. It is the charge that this route carries, and one that moves other atoms, or turns whole molecules, can give another size or the opposite sign.", "The components add as vectors along the cell's oblique axes, and so aren't projections.", "The reference was relaxed with its symmetry held, and is given with its own axes, origin and order of sites.", "The shifts of the crystal's sites run from the reference to the crystal, and are measured from the mean of the O atoms.", "The reference is the top of the path. Another route could be easier.", "The ideal field comes from the path's steepest slope of the energy against the polarisation, with the whole crystal turning over at once. Real crystals switch at far lower fields, by moving the walls between domains, if they don't break down first.", "Where a cation has a lone pair, as Pb, Bi and Sn can, r²SCAN can greatly overstate the polar distortion, as it did in PbTiO₃ and Sn₂P₂S₆.", "The values leave out spin–orbit coupling.", "The remaining notes are on the crystal's structure and ground state.", "In a wide-gap oxide of Ti, V, Nb, Ta, Mo or W, the gap in r²SCAN is typically 0 to 15% below the measured edge of absorption, by our tests.", "With spin–orbit coupling a gap in r²SCAN is usually too narrow, so it needn't be nearer the real one than the gap without."], "caution": "Some of these results are doubtful; see the notes after them.", "structure": {"cell": {"a": 4.212, "b": 11.591, "c": 5.823, "beta": 91.01}, "sites": [["Pb", "1a", 0, 0, 0], ["Pb", "1b", -0.0028, 0.5, -0.0048], ["Pb", "2c", 0.9923, 0.2619, 0.4875], ["Zr", "1a", 0.5539, 0, 0.4537], ["Zr", "2c", 0.552, 0.2543, 0.9497], ["Ti", "1b", 0.532, 0.5, 0.451], ["O", "1a", 0.0767, 0, 0.4091], ["O", "1b", 0.1089, 0.5, 0.4264], ["O", "2c", 0.0753, 0.2604, 0.916], ["O", "2c", 0.6038, 0.1205, 0.1707], ["O", "2c", 0.6057, 0.3793, 0.6688], ["O", "2c", 0.6053, 0.1352, 0.6739], ["O", "2c", 0.6121, 0.3836, 0.1927]], "relaxed_in": "r²SCAN", "starting_structure": "a calculated one from the Materials Project"}, "values": {"spontaneous_polarisation_μC_per_cm2": 78.9, "switching_barrier_upper_bound_meV_per_atom": 43.7, "polar_well_depth_upper_bound_meV_per_atom": 43.7, "ideal_switching_field_upper_bound_MV_per_cm": 9.6, "its_components_along_the_axes_μC_per_cm2": {"a": -59.6, "c": 50.6}, "quanta_between_branches_μC_per_cm2": {"a": 23.7, "c": 32.8}, "shifts_along_the_polarisation_Å": {"Pb1": 0.61, "Pb2": 0.6, "Pb3": 0.59, "Zr1": 0.26, "Zr2": 0.25, "Ti": 0.32, "O1": 0.02, "O2": -0.02, "O3": 0.05, "O4": 0.01, "O5": 0.02, "O6": -0.05, "O7": -0.03}, "reference_band_gap_eV": 2.86, "reference_energy_above_the_crystal_meV_per_atom": 43.7, "reference_structure": {"space_group": "Pmmm", "cell": {"a": 4.103, "b": 5.813, "c": 11.652}, "sites": [["Pb", "1a", 0, 0, 0], ["Pb", "1c", 0, 0, 0.5], ["Pb", "2r", 0, 0.5, 0.277], ["Zr", "1f", 0.5, 0.5, 0], ["Zr", "2s", 0.5, 0, 0.2515], ["Ti", "1h", 0.5, 0.5, 0.5], ["O", "1e", 0, 0.5, 0], ["O", "1g", 0, 0.5, 0.5], ["O", "2q", 0, 0, 0.2725], ["O", "4v", 0.5, 0.2419, 0.1258], ["O", "4v", 0.5, 0.2662, 0.381]]}}, "ground_state": {"method": "r²SCAN", "program": "dft", "energy_above_hull_meV_per_atom": 31, "magnetic_order": "none"}, "notes_on_the_results": {"notes": ["The path has a gap at every point that was calculated.", "The search went on to far references, which take a large shear, or a shift of over 1.2 Å for some atom or 0.56 Å as a root mean square, but any that DFT was given couldn't be relaxed, or changed too far as it relaxed.", "Of three far references that were found, DFT was given only the nearest two."]}, "run_times": {"this_property": ["r²SCAN relaxation, 5 runs (20 atoms): from 8 s (30 k-points, 2 steps) to 40 s (32 k-points, 21 steps) on 16 vCPUs (AMD EPYC), summing to 1.9 min.", "r²SCAN single point (20 atoms, 140 k-points): 21 s on 4 vCPUs (AMD EPYC).", "r²SCAN single point, 2 runs (20 atoms): 15 s (140 k-points) and 22 s (112 k-points) on 16 vCPUs.", "r²SCAN single point with band energies (20 atoms, 32 k-points, bands at 74 k-points): 12 s on 16 vCPUs (AMD EPYC).", "r²SCAN single point with band energies (20 atoms, 32 k-points, bands at 33 k-points): 22 s on 4 vCPUs (AMD EPYC).", "r²SCAN single point with Berry-phase polarisation, 7 runs (20 atoms, 90 k-points): 66 s to 2.3 min each on 4 vCPUs (AMD EPYC), summing to 14 min.", "The learned potential PET-OMat, screening of polarisation-switching paths (20 atoms, 3 paths): 39 s on 4 vCPUs (AMD EPYC).", "Together these used 1.7 vCPU-hours."]}}